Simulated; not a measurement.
{"formula": "Rb2VI4Cl2", "space_group": "C2/m", "property": "effective masses", "method": {"name": "r²SCAN+U+rVV10 without spin–orbit coupling or phonons, as the bare bands' conductivity masses, averaged over each edge's carriers at 300 K", "program": "The DFT code and BoltzTraP2 26.3.1"}, "notes": ["A carrier's mass is the harmonic mean over directions.", "The distance to the next band is the least at one k-point, among the states within 0.1 eV of the edge.", "The masses are averaged over magnetic domains.", "Spin–orbit coupling on its heavy atoms can change the masses markedly.", "The moments are held in their order, which a real crystal may have lost at 300 K. Another order, even of nearly the same energy, can halve or double a heavy mass.", "These masses can depend strongly on the U, and with the same U two codes differed by a quarter in one of our tests. Real carriers in such a crystal may hop as small polarons, which are left out.", "The remaining notes are on the crystal's structure and ground state.", "In our tests on five chlorides and bromides, the gap in r²SCAN with a U was up to 1.5 eV too narrow.", "r²SCAN+U+rVV10 can choose the wrong magnetic order, or give one to a crystal that really has none.", "A U can give moments to a compound with one d electron that really has none, as it does the metal SrVO₃, and VO₂, whose ions really pair."], "caution": "Some of these results are doubtful; see the notes after them.", "structure": {"cell": {"a": 12.638, "b": 8.073, "c": 8.094, "beta": 130.18}, "sites": [["Rb", "4i", 0.2493, 0, 0.7848], ["V", "2a", 0, 0, 0], ["I", "8j", 0.024, 0.2426, 0.2653], ["Cl", "4i", 0.2308, 0, 0.2001]], "relaxed_in": "r²SCAN+U+rVV10 (U = 1 eV on V)", "starting_structure": "a calculated one, made by putting other elements into a structure from the Materials Project or the Crystallography Open Database and relaxing it with the learned potential PET-OMat"}, "values": {"electron_mass_mₑ": 4.7, "electron_masses_by_direction_mₑ": {"at 23° from the normal to the ab plane": 4.1, "along b": 4.9, "at 4° from [10−1]": 5.1}, "electron_density_of_states_mass_mₑ": 4.8, "effective_density_of_conduction_states_at_300_K_per_cm3": 2.7e+20, "distance_to_the_next_conduction_band_of_its_spin_eV": 0.0, "hole_mass_mₑ": 0.9, "hole_masses_by_direction_mₑ": {"along b": 0.58, "along c": 0.68, "normal to the bc plane": 7.0}, "hole_density_of_states_mass_mₑ": 1.3, "effective_density_of_valence_states_at_300_K_per_cm3": 3.9e+19, "distance_to_the_next_valence_band_of_its_spin_eV": 0.24}, "ground_state": {"method": "r²SCAN+U+rVV10", "program": "dft", "energy_above_hull_meV_per_atom": 82, "magnetic_order": "antiferromagnetic", "kind_of_order_is_decided_in_this_method": false}, "notes_on_the_results": {"notes": ["The gap of these bands, 0.31 eV, is well under HSE06's, 1.13, but HSE06 can overstate the gaps of such compounds, so either may be the nearer.", "The real crystal may be a metal, without these band edges.", "The magnetic cell is twice as large as the crystal's primitive cell. That folds the bands, so the next band can be the same one, brought from another wavevector.", "The remaining notes are on the crystal's structure and ground state.", "The magnetic order is undecided, since the lowest states are too close to rank with confidence. The spins lie 7.5 Å or more apart and hardly couple, so they would be paramagnetic at all but the lowest temperatures."], "on_the_method": {"known_error": "We have no test on magnets or on bands as narrow as its electrons', whose masses depend strongly on the functional and the U, and whose real carriers often hop as small polarons."}}, "run_times": {"this_property": ["r²SCAN+U+rVV10 single point with band energies, 6 runs (18 atoms, 64 k-points, spin-polarised): from 34 s (bands at 1 k-point) to 5.0 min (bands at 320 k-points) on 16 vCPUs, summing to 13 min.", "BoltzTraP2, band interpolation and Boltzmann transport (18 atoms, 12 bands, 573 irreducible k-points): 5 s on 4 vCPUs (AMD EPYC).", "Together these used 3.5 vCPU-hours."]}}